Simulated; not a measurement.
{"formula": "AgCd2AlS4", "space_group": "I-42m", "property": "point defect", "of": {"defect": "Fe on Al's site"}, "method": {"name": "r²SCAN supercell at one k-point, searched from several starting structures in PBEsol, corrected for its size, and set against HSE06's band edges", "program": "VASP 6.6.1, with our DFT code for the band edges and the permittivity, and pydefect 0.10.1 for the correction", "known_error": "Twenty-nine levels of Ti to Cu, nearly all in tetrahedral semiconductors, were 0.2 eV from measured ones on average, but both in gaps of over 3.5 eV were 0.8 too high; formation energies were 0.5 eV off for Schottky and Frenkel pairs, nearly all in halides, and a like calculation of neutral oxygen vacancies was 0.8 eV off."}, "notes": ["Charges from +3 to −3 were calculated, in a supercell of 48 atoms whose images lie 10.7 Å apart. There, at one mean-value k-point, away from Γ, VASP relaxed 33 defect structures with PBEsol, and then, with r²SCAN, the best at each charge that the defect held. A relaxation stops, often at its first step in the second functional, once it is predicted to gain under 4 meV more in the first or 8 meV in the second, and that gain is counted. One that runs out of steps may have up to 50 meV left. The size correction (after Kumagai and Oba) uses a static permittivity of 8.3 to 8.6 by axis.", "Where Fe has a partly filled d or f shell, its levels are less sure, since r²SCAN misplaces such a shell.", "The remaining notes are on the crystal's structure and ground state.", "r²SCAN puts Cu's and Ag's filled d levels too high, so such a compound's gap is typically 0.6 to 1.1 eV too narrow, and can close."], "caution": "Some of these results are doubtful; see the notes after them.", "structure": {"cell": {"a": 5.818, "c": 10.997}, "sites": [["Ag", "2a", 0, 0, 0], ["Cd", "4d", 0, 0.5, 0.25], ["Al", "2b", 0, 0, 0.5], ["S", "8i", 0.2271, 0.2271, 0.3843]], "relaxed_in": "r²SCAN", "starting_structure": "a calculated one, made by putting other elements into a structure from the Materials Project or the Crystallography Open Database and relaxing it with the learned potential PET-OMat"}, "values": {"host_band_gap_eV": 2.47, "stable_charges": [0, -1], "transition_levels": [{"charges": "0/-1", "above_valence_band_eV": 1.97, "below_conduction_band_eV": 0.5}], "formation_energy_with_fermi_level_at_valence_band_top_eV": {"+1": 0.5, "0": 0.38, "-1": 2.35}, "formation_energy_with_fermi_level_in_mid_gap_eV": 0.38, "growth_for_these_energies": {"favours_the_defect": "most", "chemical_potentials_from_elements_at_0_K_eV": {"Fe": -0.94, "Al": -2.82}, "in_equilibrium_with": ["solid AgAlS₂ from the Materials Project", "solid AgFeS₂ from the Materials Project"]}, "unpaired_electrons": {"0": 5, "-1": 4}, "capture_of_a_carrier": {"charge_before": -1, "captures": "hole", "zero_phonon_line_eV": 1.97, "relaxation_energy_eV": 0.23, "mean_phonon_energy_meV": 38, "huang_rhys_factor": 6.1, "classical_barrier_to_nonradiative_capture_eV": 3.25, "emission_peak_if_radiative_eV": 1.74, "emission_width_at_300_K_eV": 0.28}}, "ground_state": {"method": "r²SCAN", "program": "our DFT code", "energy_above_hull_meV_per_atom": 0, "magnetic_order": "none"}, "notes_on_the_results": {"notes": ["Aligned by the mean electrostatic potential, HSE06's valence-band top lies 0.52 eV below r²SCAN's, and its conduction-band bottom 0.17 eV above r²SCAN's, whose gap is 1.79 eV with the supercell's settings. Unless it is said below, a deep level stays put while those edges move, so its depth changes by that edge's shift.", "No positive state was found to be stable in the gap (though the crossing (+1/0) lies only 0.12 eV inside the valence band).", "At a charge of −1, with four unpaired electrons and 92% of the atoms' spin on one Fe, it has 4 S at 2.31 Å, where Al had 4 S at 2.26 Å. At a charge of 0, with five unpaired electrons and 83% of the atoms' spin on one Fe, it has 4 S at 2.28 Å, where Al had 4 S at 2.26 Å.", "At a charge of −1 the defect can capture a hole from the valence-band top, which frees 1.97 eV. The atoms then move, by 1.4 amu^½ Å in mass-weighted distance, and give 0.23 eV to phonons, so the emission peaks at 1.74 eV. Of that relaxation, 0.13 eV is the correction for the cell's size, mostly for the ions' polarisation beyond it. The motion and its forces are only those within the cell. By the forces that set off that motion, the phonons' mean energy is 38 meV, and so the Huang–Rhys factor is 6.1. That makes the band 0.22 eV wide at half its height in the cold, and 0.28 eV at 300 K. The two states' parabolas cross 3.2 eV up, which is the classical barrier to capture without light. Any error in HSE06's gap passes into these energies. Stiff modes rule the phonons' mean energy, so the Huang–Rhys factor is a lower bound. This isn't the light of a transition within Fe's own d or f shells, which wasn't calculated. In our tests in GaN, this method's emission peaks were 0.15 to 0.9 eV too low.", "With the Fermi level at the valence-band top, the formation energy is 2.08 eV at a charge of +3, 5.86 eV at −2 and 11.57 eV at −3. By these runs those charges are never stable, and in a larger cell the defect may not keep them.", "With the Fermi level less than 0.12 eV below the conduction-band bottom its energy is below zero, so it would form until it had pushed the Fermi level back.", "At a charge of +1, where it isn't stable, the last carriers may be the band's own, which only so small a cell holds near the defect. Only the nearest neighbours are listed, so longer bonds may be left out. HSE06 often makes so wide a gap too narrow, by a few tenths of an eV or, in the widest, by over 2 eV, so levels may lie further from one edge or both than is given, and one just inside the true gap may be missed. The edges' error also passes into the formation energies of charged states, and of those with a shallow or localised carrier."]}, "run_times": {"this_property": ["Our DFT code, r²SCAN single point (8 atoms, 75 k-points): 7 s on 4 vCPUs (AMD EPYC).", "Our DFT code, HSE06 single point with band energies (8 atoms, 75 k-points, bands at 2 k-points): 58 s on 16 vCPUs (AMD EPYC).", "Our DFT code, r²SCAN single point with band energies (8 atoms, 5×5×5 k-mesh, bands at 4 k-points): 8 s on 4 vCPUs (AMD EPYC).", "Our DFT code, r²SCAN DFPT Γ-point phonons, permittivity and Born charges with their ground state (8 atoms, 75 k-points, further k-points of its own for the field's response): 75 s on 4 vCPUs (Intel Xeon 6975P-C).", "pydefect, finite-size charge corrections, 39 runs: 2 to 3 s each on 4 vCPUs (AMD EPYC), summing to 90 s.", "Its runs, timed or not, include those on the perfect crystal, and any on an element, but not those behind its hull of competing phases."]}}